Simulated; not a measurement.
{"formula": "AgCu2SbS4", "space_group": "I-42m", "property": "orbital make-up of the electronic states", "method": {"name": "r²SCAN, with Löwdin's projections of the states", "program": "our DFT code", "known_error": "In our tests on 61 crystals, our DFT code and VASP agreed within 0.05 eV on a centre and 1 point on a share nine times in ten, but another choice of orbitals often changes a share by 10 to 60% of itself, and typically moves a centre by 0.1 eV, or by 0.3 for an early metal's d and 0.7 for a metal's p."}, "notes": ["Our DFT code projects the states on free atoms' orbitals, made orthogonal by Löwdin's method, and our own script averages over energy, so counts and shares are approximate.", "A shell's centre is the mean energy of the middle 80% of its filled states, over all its element's atoms, and its marks are the means around their 10% and 90% points. Its count includes its share of the bonds, so a formally empty shell has one too.", "Energies are from the Fermi level, and states are counted down to −12 eV, or −17 for Sb 5s, Sb 5p and S 3p. A shell may have gaps between its marks, so its centre is a mean and needn't be a level. Weight in a distant band can pull a mark far out, and the centre too.", "Densities of states are of both spins, and are converged to about 5%, except beside narrow peaks and in dips. Those at the Fermi level are averaged over about 0.1 eV, so beside a steep edge they take in its tail.", "The rest of the states lies in shells that aren't named, such as most elements' outer s, or in no orbital, as between the atoms. Most metals' empty p shells aren't projected on, so their neighbours' counts and shares take in part of that weight.", "These states are calculated without spin–orbit coupling, which would split Sb 5p.", "The remaining notes are on the crystal's structure and ground state.", "r²SCAN puts Cu's and Ag's filled d levels too high, so such a compound's gap is typically 0.6 to 1.1 eV too narrow, and can close."], "structure": {"cell": {"a": 5.579, "c": 10.71}, "sites": [["Ag", "2a", 0, 0, 0], ["Cu", "4d", 0, 0.5, 0.25], ["Sb", "2b", 0, 0, 0.5], ["S", "8i", 0.2402, 0.2402, 0.3603]], "relaxed_in": "r²SCAN", "starting_structure": "a calculated one from the Alexandria database"}, "values": {"filled_shells": {"Ag 4d": {"electrons_per_atom": 9.8, "centre_eV": -3.78, "lower_mark_eV": -5.1, "upper_mark_eV": -2.1}, "Cu 3d": {"electrons_per_atom": 9.7, "centre_eV": -2.11, "lower_mark_eV": -4.1, "upper_mark_eV": -0.9}, "Sb 5s": {"electrons_per_atom": 1.5, "centre_eV": -11.26, "lower_mark_eV": -15.3, "upper_mark_eV": -5.7}, "Sb 5p": {"electrons_per_atom": 2.5, "centre_eV": null, "lower_mark_eV": null, "upper_mark_eV": -2.1}, "S 3p": {"electrons_per_atom": 4.8, "centre_eV": -4.15, "lower_mark_eV": -6.4, "upper_mark_eV": -1.0}}, "states_at_the_fermi_level_per_eV_per_atom": 0.003, "mean_states_per_eV_per_atom_in_ranges_from_the_fermi_level": {"−1.5 to 0 eV": 0.74, "−0.3 to 0 eV": 0.12, "0 to 0.3 eV": 0.002, "0 to 1.5 eV": 0.17}, "shares_at_the_fermi_level_percent": {"S 3p": 49, "Cu 3d": 39, "Ag 4d": 6, "Sb 5p": 1, "Sb 5s": 1, "the rest": 5}, "states_at_the_fermi_level_per_eV_per_atom_of_its_element": {"Ag 4d": 0.001, "Cu 3d": 0.005, "Sb 5s": 0.0, "Sb 5p": 0.0, "S 3p": 0.003}}, "ground_state": {"method": "r²SCAN", "program": "our DFT code", "energy_above_hull_meV_per_atom": 18, "magnetic_order": "none"}, "notes_on_the_results": {"notes": ["Part of Sb 5p lies far down, among the s bands, which pull its lower mark down to −14.0 eV, and can pull its centre too, which comes out at −6.66 eV, so neither is given as a value.", "Within 1.5 eV of the Fermi level the density of states, per eV and atom and averaged over about 0.1 eV, is highest (1.20) at −1.45 eV. It stays above half of that from −2.98 to −0.43 eV. Within 1.5 eV of the Fermi level it is lowest (0.000) at the upper end of that range."]}, "run_times": {"this_property": ["Our DFT code, r²SCAN single point with density of states (8 atoms, 7×7×7 k-mesh, 13×13×13 k-mesh for the density of states): 17 s on 16 vCPUs (AMD EPYC)."]}}